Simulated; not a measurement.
{"formula": "La3FeAlS7", "space_group": "P6_3", "property": "surface energy and band edges", "of": {"face": "(0 0 0 1)", "terminations": ["Al, with FeS3 (out of FeS4) at 0.86 Å and 3 S at 2.27 Å beneath it as cut", "S (out of FeS4), with 3 La at 1.31 Å, 3 S at 1.60 Å, FeS4 at 3.02 Å and Al at 3.87 Å beneath it as cut"]}, "method": {"name": "r²SCAN on a slab", "program": "dft"}, "notes": ["The cut isn't flat, but goes round some atoms.", "The cut breaks 10.0 La–S (3.03 to 3.60 Å), 3.3 Fe–S (2.55 to 2.57 Å) and 2.2 Al–S (2.22 Å) bonds per nm², for the two new faces together.", "The slab's two sides differ, so its energy and stress are their means, and any pair of numbers is in the order of the terminations.", "The slab is bare and stoichiometric. A learned potential (PET-OMat) chose its cut.", "The remaining notes are on the crystal's structure and ground state.", "r²SCAN can choose the wrong magnetic order, or give one to a crystal that really has none."], "caution": "Some of these results are doubtful; see the notes after them.", "values": {"mean_surface_energy_J_per_m2": null, "ionisation_energy_eV": null, "electron_affinity_eV": null}, "structure": {"cell": {"a": 10.193, "c": 6.088}, "sites": [["La", "6c", 0.1406, 0.3738, 0], ["Fe", "2a", 0, 0, 0.2927], ["Al", "2b", "1/3", "2/3", 0.4209], ["S", "2b", "1/3", "2/3", 0.7849], ["S", "6c", 0.0871, 0.2284, 0.5481], ["S", "6c", 0.1014, 0.5815, 0.2764]], "relaxed_in": "r²SCAN", "starting_structure": "a calculated one from the Materials Project", "slab": {"atoms": 144, "thickness_A": 18.3, "surface_cell": {"a": 10.14, "b": 17.75, "gamma": 89.8}}}, "ground_state": {"method": "r²SCAN", "program": "dft", "energy_above_hull_meV_per_atom": 0, "magnetic_order": "antiferromagnetic", "kind_of_order_is_decided_in_this_method": false}, "notes_on_the_results": {"notes": ["As cut, the slab seems to have an electric field inside, from a polar cut or from charge that passes between its sides, and it wasn't relaxed. Another termination of this face needn't have one. Such a field tilts a slab's levels, and makes its energy depend on its thickness. So its figures are unreliable, and none is given as a value.", "The remaining notes are on the crystal's structure and ground state.", "The magnetic order is undecided, since the states that were compared may fill their orbitals differently.", "A distortion to a lower symmetry strains the crystal by up to 0.6% and shifts atoms by up to 0.04 Å, which is averaged out in the structure that is given.", "Without a U, the gap in r²SCAN of a compound with moments on an open d shell can be several times too narrow."], "on_the_method": {"known_error": "None applies, since it gives no value."}}, "run_times": {"this_property": ["The learned potential PET-OMat, first guess at the structure, which DFT may not use (48 atoms): 12 s on 4 vCPUs (AMD EPYC).", "The learned potential PET-OMat, screening and relaxations of candidate slabs, 6 runs: from 8 s (at most 96 atoms) to 9.4 min (at most 200 atoms, 7 faces) on 16 vCPUs (AMD EPYC), summing to 21 min.", "r²SCAN single point, 3 runs (spin-polarised): from 6.3 min (48 atoms, 264 k-points) to 20 min (240 atoms, 4 k-points, cell with vacuum) on 32 vCPUs, summing to 43 min.", "r²SCAN single point, 11 runs (spin-polarised): from 66 s (48 atoms, 6 k-points, cell with vacuum) to 17 min (144 atoms, 10 k-points, cell with vacuum) on 16 vCPUs (AMD EPYC), summing to 59 min.", "r²SCAN single point, out of memory (240 atoms, 16 k-points, spin-polarised, cell with vacuum): 21 s on 16 vCPUs (AMD EPYC).", "r²SCAN relaxation in a fixed cell, 3 runs (spin-polarised, cell with vacuum): from 3.8 min (48 atoms, 12 k-points, 7 steps) to 14 min (96 atoms, 8 k-points, 9 steps) on 16 vCPUs (AMD EPYC), summing to 28 min.", "r²SCAN relaxation in a fixed cell (144 atoms, 8 k-points, spin-polarised, cell with vacuum, 6 steps): 14 min on 32 vCPUs (AMD EPYC).", "r²SCAN single point with band energies, 4 runs (spin-polarised): from 19 s (24 atoms, 12 k-points, bands at 1 k-point) to 28 min (144 atoms, 10 k-points, bands at 17 k-points, cell with vacuum) on 16 vCPUs (AMD EPYC), summing to 38 min.", "HSE06 single point with band energies (24 atoms, 12 k-points, bands at 2 k-points, spin-polarised): 3.3 min on 16 vCPUs (AMD EPYC).", "HSE06 single point (48 atoms, 6 k-points, spin-polarised, cell with vacuum): 9.7 min on 16 vCPUs (AMD EPYC).", "HSE06 single point (96 atoms, 3 k-points, spin-polarised, cell with vacuum): 19 min on 32 vCPUs (Intel Xeon).", "Together these used 83 vCPU-hours.", "These runs were for 4 cuts of its faces together."]}}